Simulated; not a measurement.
{"formula": "Bi2CdS4", "space_group": "C2/m", "property": "relaxed structure and ground state", "method": {"name": "SCAN", "program": "VASP 6.6.1", "in_general": "The crystal is relaxed with density functional theory in VASP, a plane-wave PAW code, using SCAN, a meta-GGA functional, with spin. DFT starts from a learned potential's guess (PET-MAD or PET-OMat) where that lies near the starting structure, and from the starting structure too where the guess goes far. A few collinear magnetic orders are tried wherever a moment survives, and the relaxation keeps the starting symmetry unless such an order lowers it. All this is at 0 K, for perfectly ordered crystals, without zero-point energy, spin–orbit coupling, a Hubbard U or long-range dispersion forces. VASP gives the energies, forces and stresses, and our own optimiser moves the atoms and the cell, with the stress corrected for the finite cutoff.", "caveats": ["Spin–orbit coupling, which is left out, may narrow or close this gap. In our tests on 266 insulators with bismuth, pooled over methods from PBE and r²SCAN to hybrids and G₀W₀, it took 0.45 eV off the gap in the median, and up to 1.7."]}, "structure": {"cell": {"a": 13.128, "b": 3.984, "c": 14.807, "beta": 115.98}, "sites": [["Bi", "4i", 0.218, 0, 0.3692], ["Bi", "4i", 0.3489, 0, 0.1388], ["Cd", "2a", 0, 0, 0], ["Cd", "2c", 0, 0, 0.5], ["S", "4i", 0.0041, 0, 0.175], ["S", "4i", 0.1737, 0, 0.6803], ["S", "4i", 0.3357, 0, 0.9569], ["S", "4i", 0.3909, 0, 0.5536]], "relaxed_in": "SCAN", "starting_structure": "a calculated one from the Open Quantum Materials Database", "before_relaxation": {"space_group": "C2/m", "cell": {"a": 13.383, "b": 4.022, "c": 14.665, "beta": 116.51}, "sites": [["Bi", "4i", 0.2178, 0, 0.3686], ["Bi", "4i", 0.3482, 0, 0.1395], ["Cd", "2a", 0, 0, 0], ["Cd", "2c", 0, 0, 0.5], ["S", "4i", 0.0026, 0, 0.1753], ["S", "4i", 0.1722, 0, 0.6798], ["S", "4i", 0.332, 0, 0.9537], ["S", "4i", 0.389, 0, 0.5576]]}}, "values": {"volume_Å3_per_atom": 24.87, "density_g_per_cm3": 6.28, "formation_energy_eV_per_atom": -0.44, "band_gap_eV": 1.59, "least_direct_gap_eV": 1.75, "magnetic_order": "none"}, "notes_on_the_results": {"notes": ["Relaxed Bi₂CdS₄: space group C2/m, 14 atoms in the primitive cell, 24.87 Å³ per atom, 6.28 g/cm³", "Neighbours: Bi1 has 6 S at 2.68 to 3.01 Å [BiS₆ octahedron, uneven bonds, angles 85 to 97°]. Bi2 has 5 S (1 at 2.62, 2 at 2.73 and 2 at 2.97 Å) [2 more S at 3.45 Å]. Cd1 and Cd2 have 6 S at 2.57 to 2.80 Å [CdS₆ octahedron, angles 84 to 96°]. S1 has 1 Cd at 2.57 Å and 3 Bi (2 at 2.73 and 1 at 3.01 Å). S2 has 1 Cd at 2.64 Å and 2 Bi at 2.73 Å. S3 has 3 Bi (1 at 2.62 and 2 at 2.97 Å) and 2 Cd at 2.80 Å. S4 has 3 Bi (1 at 2.68 and 2 at 2.96 Å) and 2 Cd at 2.77 Å. The shortest Bi–Cd distance is 3.89 Å, Bi–Bi 3.98 Å and Cd–Cd 3.98 Å.", "Formation energy: −0.440 eV per atom, from rhombohedral Bi (space group R-3m), hcp Cd (space group P6_3/mmc) and orthorhombic S₈ (space group Fddd).", "Magnetism: no moments survive from a start with parallel spins.", "Band gap (SCAN): 1.59 eV, indirect, from a point near k = (0, 0.16, 0.46) to a point near k = (0.65, 0, 0.03). The least direct gap is 1.75 eV, at a point near k = (0.66, 0, −0.02). Spin–orbit coupling, which is left out, may narrow or close this gap. In our tests on 266 insulators with bismuth, pooled over methods from PBE and r²SCAN to hybrids and G₀W₀, it took 0.45 eV off the gap in the median, and up to 1.7. Here k is in the reciprocal axes of the conventional cell."]}, "run_times": {"this_calculation": ["The learned potential PET-MAD, first guess at the structure, which DFT may not use (14 atoms): 14 s on 4 vCPUs (AMD EPYC).", "VASP, SCAN single point (14 atoms, 25 k-points, spin-polarised, light settings): 6.8 min on 4 vCPUs (AMD EPYC).", "The learned potential PET-OMat, finite-difference Hessian to precondition DFT's relaxation, 2 runs (14 atoms): 9 to 10 s each on 4 vCPUs.", "VASP, SCAN relaxation, 2 runs (14 atoms): 6.7 min (80 k-points, 3 steps) and 9.1 min (25 k-points, 6 steps) on 16 vCPUs (AMD EPYC).", "VASP, SCAN single point with band energies (14 atoms, 36 k-points, bands at 213 k-points): 14 min on 16 vCPUs (Intel Xeon).", "Together these used 8.5 vCPU-hours."]}}